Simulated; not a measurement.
{"formula": "Ba3V2S8", "space_group": "R-3m", "property": "Seebeck coefficient against doping and temperature", "of": {"carriers": "electrons"}, "method": {"name": "Boltzmann equation at a constant relaxation time, on HSE06's bands with spin–orbit coupling, as our own script fitted them to its levels and r²SCAN's", "program": "The DFT code and BoltzTraP2 26.3.1", "known_error": "In our only tests with gaps over 1 eV in r²SCAN, on three oxides and TiCoSb, whose gaps reach 2.2 eV, it fell short of all 14 measured coefficients, typically by a third. Our checks add no k-points between the lines that a note describes, so a value can occasionally be off by several times what they show, above all where many bands cross near an edge, as in a supercell."}, "notes": ["Each mass is that of one parabolic band with as many electrons and the same conductivity or Seebeck coefficient.", "The values without an axis are for grains of all orientations side by side.", "While one sign of carrier conducts, the coefficient depends on how the relaxation time changes with energy, and not on its length. The second set of values has scattering in proportion to the density of states, which in doped crystals missed measurements by more, nearly always falling short, and sometimes had the wrong sign.", "The highest power factor is sought among the dopings of 10¹⁷ to 10²¹ per cm³ that give the coefficient the carriers' own sign, and leave the Fermi level within 0.5 eV of the gap.", "Doping only moves the Fermi level in the static crystal's bands, which is crude at 10²¹ per cm³. Phonon drag and polarons are left out, and whether the crystal can be so doped or so heated isn't calculated.", "The remaining notes are on the crystal's structure and ground state.", "The gap in r²SCAN+rVV10 is typically 20 to 30% too narrow, by our tests."], "structure": {"cell": {"a": 6.659, "c": 26.192}, "sites": [["Ba", "3a", 0, 0, 0], ["Ba", "6c", 0, 0, 0.2096], ["V", "6c", 0, 0, 0.4077], ["S", "6c", 0, 0, 0.3265], ["S", "18h", 0.1613, 0.8387, 0.1043]], "relaxed_in": "r²SCAN+rVV10", "starting_structure": "a calculated one from the Open Quantum Materials Database"}, "values": {"net_doping_per_cm3": [1e+18, 1e+19, 1e+20, 1e+21], "seebeck_coefficient_microvolt_per_K": {"300 K": [-683, -484, -287, -101], "600 K": [-739, -540, -342, -143], "900 K": [-770, -572, -374, -175]}, "seebeck_coefficient_with_scattering_by_density_of_states_microvolt_per_K": {"300 K": [-644, -446, -249, -65], "600 K": [-709, -511, -313, -118], "900 K": [-751, -553, -355, -160]}, "seebeck_coefficient_by_axis_microvolt_per_K": {"a": {"300 K": [-686, -488, -290, -102], "600 K": [-741, -542, -344, -144], "900 K": [-774, -575, -377, -178]}, "c": {"300 K": [-677, -479, -282, -97], "600 K": [-735, -537, -339, -140], "900 K": [-765, -566, -368, -168]}}, "conductivity_over_relaxation_time_1e18_per_ohm_m_s": {"300 K": [0.013, 0.13, 1.2, 11], "600 K": [0.009, 0.09, 0.89, 7.6], "900 K": [0.0066, 0.066, 0.65, 5.7]}, "conductivity_over_relaxation_time_by_axis_1e18_per_ohm_m_s": {"a": {"300 K": [0.012, 0.12, 1.2, 10], "600 K": [0.0087, 0.087, 0.86, 7.4], "900 K": [0.0064, 0.064, 0.63, 5.5]}, "c": {"300 K": [0.014, 0.14, 1.4, 11], "600 K": [0.0097, 0.097, 0.95, 8.0], "900 K": [0.0069, 0.069, 0.68, 5.9]}}, "fermi_level_above_the_conduction_band_bottom_eV": {"300 K": [-0.15, -0.09, -0.02, 0.06], "600 K": [-0.35, -0.23, -0.11, 0.03], "900 K": [-0.57, -0.39, -0.21, -0.02]}, "conductivity_mass_in_electron_masses": {"300 K": [2.2, 2.2, 2.3, 2.6], "600 K": [3.1, 3.1, 3.2, 3.7], "900 K": [4.3, 4.3, 4.4, 5.0]}, "seebeck_mass_in_electron_masses": {"300 K": [4.3, 4.3, 4.3, 3.6], "600 K": [3.3, 3.3, 3.3, 2.8], "900 K": [2.9, 2.8, 2.8, 2.6]}, "highest_power_factor_over_relaxation_time_1e10_W_per_m_K2_s": {"300 K": 14, "600 K": 17, "900 K": 18}, "doping_at_that_power_factor_per_cm3": {"300 K": 4e+20, "600 K": 6e+20, "900 K": 8e+20}, "seebeck_coefficient_at_that_power_factor_microvolt_per_K": {"300 K": -173, "600 K": -193, "900 K": -195}, "gap_of_these_bands_eV": 2.12}, "ground_state": {"method": "r²SCAN+rVV10", "program": "dft", "energy_above_hull_meV_per_atom": 0, "magnetic_order": "none"}, "notes_on_the_results": {"notes": ["The bands are r²SCAN's, corrected by a fit to HSE06's own levels at 34 k-points. Near the edges the fit misses a point that is left out of it by about 7 meV, on average.", "The bands have a gap of 2.12 eV, against a gap of 1.48 eV in r²SCAN with spin–orbit coupling.", "Within 0.3 eV of their bottom, the conduction bands have minima at the zone-boundary point k = (0.5, 0, 0.5) (3 valleys), at the zone-boundary point k = (0, 0.5, 1) (3 valleys, 0.21 eV higher) and at the zone-boundary point k = (0, 0, 1.5) (one valley, 0.25 eV higher). Here k is in the reciprocal axes of the conventional cell. Valleys with a barrier of under 15 meV between them count as one. Where two bands cross, the interpolation can make the crossing look like a valley.", "The sums count the calculated bands' states within 1.2 eV of the band edges, with BoltzTraP2's limit on the Fermi function's argument (fd._FD_XMAX) set to 60. For the second set, our script finds the mean squared velocity at each energy in bins of 0.005 meV, on up to eight randomly shifted k-meshes.", "BoltzTraP2 interpolated the bands from 278 k-points that symmetry leaves distinct, and misses further points near the edges by about 1 meV. The crystal's lattice planes lie up to 8.7 Å apart, so each k-point near a band edge was put on a line of 16 across the zone, at right angles to those planes. As a check, the sums were repeated with lines of half as many, and with a Fourier series that is smoother from one line to the next, each time with other random shifts. That changes the given tables of Seebeck coefficients and conductivities by 1% or less, with a coefficient's size taken as at least 86 μV/K and at most 500."]}, "run_times": {"this_property": ["r²SCAN single point, 2 runs (13 atoms): 4 s (36 k-points) and 9 s (196 k-points) on 4 vCPUs (AMD EPYC).", "r²SCAN single point with band energies, 3 runs (13 atoms, 36 k-points): from 6 s (bands at 11 k-points) to 10 s (bands at 38 k-points) on 4 vCPUs (AMD EPYC), summing to 26 s.", "r²SCAN+SOC single point with band energies, 5 runs (13 atoms, 36 k-points): from 9 s (bands at 4 k-points) to 47 s (bands at 106 k-points) on 16 vCPUs (AMD EPYC), summing to 97 s.", "Gaussian-process model of a hybrid's correction to the bands, 3 runs: 1 s each on 4 vCPUs (AMD EPYC), summing to 3 s.", "HSE06+SOC single point with band energies, 2 runs (13 atoms, 16 k-points, light settings): 2.3 min (bands at 12 k-points) and 4.7 min (bands at 18 k-points) on 16 vCPUs (AMD EPYC).", "r²SCAN+SOC single point with band energies, 2 runs (13 atoms, 36 k-points, bands at 85 k-points): 33 to 35 s each on 16 vCPUs (Intel Xeon).", "BoltzTraP2, band interpolation and Boltzmann transport, 3 runs (13 atoms, 14 bands): from 13 s (278 irreducible k-points) to 15 s (154 irreducible k-points) on 4 vCPUs (AMD EPYC), summing to 42 s.", "BoltzTraP2, band interpolation and search for valleys (13 atoms, 14 bands, 114 irreducible k-points): 3 s on 4 vCPUs (AMD EPYC).", "Together these used 2.7 vCPU-hours."]}}